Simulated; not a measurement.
{"formula": "NbRu3", "space_group": "Pm-3m", "property": "surface energy and work function", "of": {"face": "(1 1 0)", "termination": "half a plane of Ru, with NbRu at 1.37 Å beneath it as cut"}, "method": {"name": "r²SCAN on a slab", "program": "dft", "known_error": "In our r²SCAN tests, work functions were 0.2 eV too low on average and up to 0.7 (37 faces of 16 crystals), and five elements' mean surface energies within 21% of measurement; compounds' are untested."}, "notes": ["The surface stress is rough: in our test on one face of a metal, it went from 0.8 to 1.9 N/m with the mesh and the thickness.", "The cut leaves half of one plane on each side, and a face that ends in a whole plane can have very different values.", "The cut breaks 28.3 Nb–Ru (2.74 Å) and 28.3 Ru–Ru (2.74 Å) bonds per nm², for the two new faces together.", "The slab is bare and stoichiometric. A learned potential (PET-OMat) chose its cut and starting positions, from which r²SCAN relaxed it. A reconstruction may have been missed, and no other thickness was tried."], "values": {"surface_energy_J_per_m2": 2.71, "work_function_eV": 4.27, "tensile_surface_stress_averaged_over_directions_N_per_m": 1.8, "outer_atoms_move_out_from_slab_middle_A": {"Ru": -0.17}}, "structure": {"cell": {"a": 3.872}, "sites": [["Nb", "1a", 0, 0, 0], ["Ru", "3c", 0, 0.5, 0.5]], "relaxed_in": "r²SCAN", "starting_structure": "a calculated one from the Materials Project", "slab": {"atoms": 48, "thickness_A": 16.4, "surface_cell": {"a": 5.48, "b": 7.74, "gamma": 90.0}}}, "ground_state": {"method": "r²SCAN", "program": "dft", "energy_above_hull_meV_per_atom": 25, "magnetic_order": "none"}, "notes_on_the_results": {"notes": ["Another cut of this face gives 2.71 J/m², as the mean of its two sides."]}, "run_times": {"this_property": ["The learned potential PET-OMat, screening and relaxations of candidate slabs, 3 runs (at most 112 atoms): from 22 s (1 face) to 81 s (8 faces) on 16 vCPUs, summing to 2.2 min.", "r²SCAN relaxation in a fixed cell, 4 runs (cell with vacuum): from 45 s (16 atoms, 100 k-points, 4 steps) to 4.8 min (48 atoms, 35 k-points, 4 steps) on 16 vCPUs (AMD EPYC), summing to 9.4 min.", "r²SCAN single point, 3 runs (cell with vacuum): from 21 s (28 atoms, 100 k-points) to 2.2 min (48 atoms, 70 k-points) on 16 vCPUs, summing to 3.5 min.", "r²SCAN single point, 5 runs: from 8 s (4 atoms, 3,332 k-points) to 2.0 min (8 atoms, 1,680 k-points) on 4 vCPUs, summing to 4.7 min.", "Together these used 4.3 vCPU-hours.", "These runs were for 4 cuts of its faces together."]}}